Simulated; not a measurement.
{"formula": "Ca11Si4O18S", "space_group": "I4/mmm", "property": "second-order optical susceptibility", "method": {"name": "the symmetry of the structure as r²SCAN relaxed it, within 0.03 Å", "program": "dft", "known_error": "It is exact for that structure, but the relaxation can lose a weak distortion, and can't find one that the starting structure's symmetry forbids."}, "notes": ["The remaining notes are on the crystal's structure and ground state.", "A measured crystal that otherwise matches it is reported with a distortion to a lower symmetry, which the calculated one lacks.", "The gap in r²SCAN is typically 20 to 30% too narrow, by our tests."], "structure": {"cell": {"a": 10.425, "c": 8.829}, "sites": [["Ca", "2a", 0, 0, 0], ["Ca", "4c", 0, 0.5, 0], ["Ca", "16n", 0, 0.2492, 0.3011], ["Si", "8h", 0.2107, 0.2107, 0], ["O", "4d", 0, 0.5, 0.25], ["O", "16l", 0.1813, 0.3642, 0], ["O", "16m", 0.1446, 0.1446, 0.149], ["S", "2b", 0, 0, 0.5]], "relaxed_in": "r²SCAN", "starting_structure": "a measured one from the Crystallography Open Database"}, "values": {"powder_d_pm_per_V": 0.0, "largest_d_with_pump_and_harmonic_polarised_alike_pm_per_V": 0.0}, "ground_state": {"method": "r²SCAN", "program": "dft", "energy_above_hull_meV_per_atom": 21, "magnetic_order": "none"}, "notes_on_the_results": {"notes": ["It is zero, since the crystal has an inversion centre.", "The remaining notes are on the crystal's structure and ground state.", "The crystal's relaxation began in space group I-4m2 with 34 atoms in the primitive cell, and ended within 0.03 Å of the higher symmetry of space group I4/mmm."]}}